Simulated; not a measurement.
{"formula": "RaTiF6", "space_group": "R-3m", "property": "relaxed structure and formation energy", "method": {"name": "r²SCAN", "program": "dft", "known_error": "On oxides and halides in our tests, it missed measured formation enthalpies by 0.07 eV per atom and volumes by 1% on average."}, "notes": ["A learned potential took the relaxation's first steps, and DFT finished it. No distortion of lower symmetry was looked for, except any that an order of spins or orbitals brings, so the crystal may be unstable against one.", "The values with spin–orbit coupling rest on a further run, with no atom moved. All the others leave it out.", "The hull is built from a list of measured and predicted phases of these elements, in the same method. Most of those were relaxed by a learned potential and then loosely by DFT, which in a few left the potential's cell as it was.", "In our tests the cohesive energies of 22 transition metals missed by 0.4 eV per atom on average, and a compound carries its elements' errors in proportion.", "The formation energy is relative to bcc Ra, ω-Ti (lower in r²SCAN than its usual form) and F₂ molecules.", "Rough estimates, from structures that learned potentials relaxed, put some other structures of this formula higher, and DFT didn't calculate them.", "Nearly all the compounds of Ra from which the hull is built are copies of like elements' compounds, so a missing competing phase is likelier than usual.", "Radium has no stable isotope, so this crystal is radioactive.", "The gap of a halide in r²SCAN is typically 25 to 35% too narrow, by our tests."], "values": {"formation_energy_eV_per_atom": -3.954, "energy_above_hull_meV_per_atom": 0, "cohesive_energy_eV_per_atom": 5.38, "band_gap_eV": 5.13, "gap_is_direct": false, "least_direct_gap_eV": 5.23, "density_g_per_cm3": 5.33, "volume_Å3_per_atom": 15.12, "magnetic_order": "none", "formation_energy_with_spin_orbit_eV_per_atom": -3.951, "band_gap_with_spin_orbit_eV": 5.13, "least_direct_gap_with_spin_orbit_eV": 5.22, "dimensions_of_bonding": 3, "is_polar": false, "nearest_neighbours_Å": {"Ti–F": 1.87, "Ra–F": 2.86}, "neighbours": {"Ra": "12 F (6 at 2.86 and 6 at 2.97 Å)", "Ti": "6 F at 1.87 Å [TiF₆ octahedron]", "F": "1 Ti at 1.87 Å and 2 Ra at 2.86 and 2.97 Å"}, "shortest_distances_of_other_pairs_Å": {"Ra–Ti": 3.69}, "lowest_mixture_of_other_formulas": [{"formula": "RaTi2F10", "space_group": "C2/c", "share_of_atoms": 0.812, "formation_energy_eV_per_atom": -3.792, "structure_is_by_analogy": true}, {"formula": "RaF2", "space_group": "Fm-3m", "share_of_atoms": 0.188, "formation_energy_eV_per_atom": -4.072}], "energy_above_that_mixture_meV_per_atom": -110}, "structure": {"cell": {"a": 7.537, "c": 7.375}, "sites": [["Ra", "3a", 0, 0, 0], ["Ti", "3b", 0, 0, 0.5], ["F", "18h", 0.1146, 0.8854, 0.6526]], "relaxed_in": "r²SCAN", "before_relaxation": {"source": "a guess, made by putting other elements into another crystal's structure, with its cell estimated from like compounds, by learned potentials and a fit to DFT's volumes", "space_group": "R-3m", "cell": {"a": 7.576, "c": 7.382}, "sites": [["Ra", "3a", 0, 0, 0], ["Ti", "3b", 0, 0, 0.5], ["F", "18h", 0.1142, 0.8858, 0.6533]]}}, "notes_on_the_results": {"notes": ["Through its 12 F, Ra shares faces with 2 Ti, edges with 6 Ra, and corners with 6 Ti. Through its 6 F, Ti shares faces with 2 Ra, and corners with 6 Ra.", "The relaxed crystal is itself among the listed phases, one built by analogy with a form of BaTiF₆.", "No moments survive from a start with parallel spins.", "The band gap is indirect, from Γ to the zone-boundary point k = (0.5, 0.5, 0). The least direct gap lies at Γ. Here k is in the reciprocal axes of the conventional cell."]}, "run_times": {"relaxation_and_ground_state": ["The learned potential PET-MAD, first guess at the structure, which DFT may not use (8 atoms): 20 s on 4 vCPUs (AMD EPYC).", "r²SCAN single point, 3 runs (8 atoms): from 7 s (54 k-points) to 19 s (108 k-points, spin-polarised) on 4 vCPUs (Intel Xeon), summing to 38 s.", "r²SCAN relaxation (8 atoms, 108 k-points, 5 steps): 26 s on 4 vCPUs (Intel Xeon).", "r²SCAN single point with band energies, 2 runs (8 atoms, 108 k-points): 8 s (bands at 8 k-points) and 15 s (bands at 82 k-points) on 4 vCPUs (Intel Xeon).", "r²SCAN+SOC single point with band energies (8 atoms, 54 k-points, bands at 10 k-points): 41 s on 4 vCPUs (Intel Xeon).", "Together these used 9.9 vCPU-minutes."]}}